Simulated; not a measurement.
{"formula": "AuCrSe4", "space_group": "P2/m", "property": "refractive index and optical absorption", "method": {"name": "r²SCAN by independent particles, moved to HSE06's gap, without excitons, local fields, phonons or spin–orbit coupling", "program": "dft", "known_error": "We have no test on magnets, and in our tests on 54 other crystals with direct gaps over 1.2 eV, it missed the refractive index measured below the gap by 3% on average."}, "notes": ["In a magnet one shift for all transitions is crude, and those within an ion's own shell, which colour many such crystals, are missing. If p, d or f levels of Au form a band edge, spin–orbit coupling mixes them, which can brighten a weak or forbidden transition, though not one that parity forbids, and can shrink the spread between polarisations.", "HSE06 can open a false gap in a magnetic chalcogenide, pnictide or intermetallic compound of V, Cr, Fe, Co or Ni that is really a metal, or make a real gap far too wide: in one of our tests three times the measured one.", "The onsets share the error of HSE06's gap. In our tests on 44 magnetic insulators of 3d metals, HSE06 missed the measured gap, mostly an edge of absorption, by 0.7 eV on average, and was usually too wide.", "The remaining notes are on the crystal's structure and ground state.", "r²SCAN can choose the wrong magnetic order, or give one to a crystal that really has none."], "caution": "The crystal's structure or ground state is in some doubt; see the notes after the results.", "values": {"refractive_index_at_long_wavelengths": 3.54, "electronic_permittivity": 12.6, "refractive_index_at_589_nm": 4.71, "refractive_index_at_589_nm_by_polarisation": {"at 26° from a": 3.88, "at 24° from c": 4.78, "along b": 5.39}, "birefringence_at_long_wavelengths": 0.497, "birefringence_at_589_nm": 1.505, "abbe_number": null, "onset_of_direct_absorption_at_1_per_μm_eV": 1.42, "onset_above_band_gap_eV": 0.81, "onset_of_direct_absorption_at_10_per_μm_eV": 1.91, "direct_absorption_at_589_nm_per_μm": 24, "efficiency_of_an_ideal_solar_cell_0.5_μm_thick_by_direct_absorption_percent": 9.3}, "structure": {"cell": {"a": 5.088, "b": 3.716, "c": 7.206, "beta": 91.69}, "sites": [["Au", "1a", 0, 0, 0], ["Cr", "1f", 0, 0.5, 0.5], ["Se", "2m", 0.3089, 0, 0.3961], ["Se", "2n", 0.2089, 0.5, 0.8244]], "relaxed_in": "r²SCAN", "starting_structure": "a calculated one, made by putting other elements into a structure from the Materials Project or the Crystallography Open Database and relaxing it with the learned potential PET-OMat"}, "ground_state": {"method": "r²SCAN", "program": "dft", "energy_above_hull_meV_per_atom": 0, "magnetic_order": "antiferromagnetic"}, "notes_on_the_results": {"notes": ["Every transition is moved up by 0.60 eV, which makes the least direct gap 1.38 eV, as in HSE06. The band gap in HSE06 is 0.61 eV, and without phonons nothing is absorbed between the two.", "The transition across r²SCAN's least direct gap is weak: its Kane energy 2|p|²/m is 0.21 eV, as a mean over polarisations. The first transition at that point whose mean Kane energy is 1 eV or more lies 0.69 eV higher.", "Some polarisation reaches 1 per μm at 1.38 eV, and at 1.61 eV all of them do, a spread of 0.22 eV. The first polarisation lies along b and the last at 40° from c, 90° apart. In between, the strongest absorption falls back to 1.7 per μm, at 1.46 eV.", "Up to 8 eV, the mean ε₂, smoothed, has a peak of 17 at 2.5 eV.", "Light of 589 nm lies above the direct gap, so the index there is the real part of a complex one, which we haven't tested and which can change fast with the wavelength. The mean index doesn't rise from 656 nm to 486, where it is 4.62 and 4.08, so it has no Abbe number.", "Sunlight (AM1.5G) offers 61.9 mA/cm² above the band gap of 0.61 eV, of which a film 500 nm thick on a mirror, with no reflection at its front, absorbs 31.3 by direct transitions. With only the radiative loss of a perfect absorber with that gap, a film's efficiency would be 9.3%. With so indirect a gap a real film also absorbs with a phonon's help, as silicon does, and could be far more efficient.", "The remaining notes are on the crystal's structure and ground state.", "Calculated moments can open a gap as narrow as this crystal's in one that is really a metal, as r²SCAN's do in TaSe₂, though a real gap may also be wider."]}, "run_times": {"this_property": ["HSE06 single point with band energies (12 atoms, 30 k-points, bands at 8 k-points, spin-polarised): 77 s on 16 vCPUs (AMD EPYC).", "PBEsol+U single point, 6 runs (12 atoms, 12 k-points, spin-polarised): 11 to 15 s each on 4 vCPUs (AMD EPYC), summing to 74 s.", "PBEsol+U search for the lowest filling of the orbitals (12 atoms, 12 k-points, spin-polarised, light settings): 6 s on 4 vCPUs (AMD EPYC).", "HSE06 single point with band energies (12 atoms, 30 k-points, bands at 8 k-points, spin-polarised): 5.1 min on 16 vCPUs (AMD EPYC).", "r²SCAN single point with independent-particle optics, 2 runs (12 atoms, 144 k-points, spin-polarised): 24 s (1 k-point for the optics, 28 empty bands) and 14 min (62 empty bands) on 16 vCPUs (AMD EPYC).", "Together these used 5.5 vCPU-hours."]}}